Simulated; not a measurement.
{"formula": "Ru2HfGa", "space_group": "P4/mmm", "property": "relaxed structure and formation energy", "method": {"name": "r²SCAN", "program": "dft", "known_error": "On alloys and other crystals with few anions or none in our tests, it missed measured formation enthalpies by 0.05 eV per atom and volumes by 1.5% on average. Its competing phases and elements may have used any of our builds. Put on one zero, their energies agreed within 0.13 meV per atom in nine of ten, but about one magnetic run in fifty ended in another state."}, "notes": ["A learned potential took the relaxation's first steps, and DFT finished it. No distortion of lower symmetry was looked for, except any that an order of spins or orbitals brings, so the crystal may be unstable against one.", "The values with spin–orbit coupling rest on a further run, with no atom moved. All the others leave it out.", "The hull is built from a list of measured and predicted phases of these elements, in the same method. Most of those were relaxed by a learned potential and then loosely by DFT, which in a few left the potential's cell as it was.", "In our tests the cohesive energies of 22 transition metals missed by 0.4 eV per atom on average, and a compound carries its elements' errors in proportion.", "The states at the Fermi level are averaged over about 0.1 eV.", "The formation energy is relative to hcp Ru, hcp Hf and α-Ga."], "structure": {"cell": {"a": 3.16, "c": 6.084}, "sites": [["Ru", "2g", 0, 0, 0.266], ["Hf", "1c", 0.5, 0.5, 0], ["Ga", "1d", 0.5, 0.5, 0.5]], "relaxed_in": "r²SCAN", "before_relaxation": {"source": "a calculated one from the Open Quantum Materials Database", "space_group": "P4/mmm", "cell": {"a": 3.183, "c": 6.121}, "sites": [["Ru", "2g", 0, 0, 0.2648], ["Hf", "1c", 0.5, 0.5, 0], ["Ga", "1d", 0.5, 0.5, 0.5]]}}, "values": {"formation_energy_eV_per_atom": -0.643, "energy_above_hull_meV_per_atom": 16, "cohesive_energy_eV_per_atom": 6.09, "band_gap_eV": 0.0, "states_at_fermi_level_per_eV_per_atom": 0.46, "unenhanced_sommerfeld_coefficient_mJ_per_K2_per_mol_of_atoms": 1.07, "density_g_per_cm3": 12.3, "volume_Å3_per_atom": 15.19, "magnetic_order": "none", "formation_energy_with_spin_orbit_eV_per_atom": -0.648, "band_gap_with_spin_orbit_eV": 0.0, "states_at_fermi_level_with_spin_orbit_per_eV_per_atom": 0.46, "dimensions_of_bonding": 3, "is_polar": false, "nearest_neighbours_Å": {"Ru–Ga": 2.65, "Ru–Hf": 2.76}, "neighbours": {"Ru": "4 Ga at 2.65 Å, 4 Hf at 2.76 Å and 6 Ru (1 at 2.85, 4 at 3.16 and 1 at 3.24 Å)", "Hf": "8 Ru at 2.76 Å, 2 Ga at 3.04 Å and 4 Hf at 3.16 Å", "Ga": "8 Ru at 2.65 Å and 2 Hf at 3.04 Å"}, "shortest_distances_of_other_pairs_Å": {"Ga–Ga": 3.16}, "lowest_mixture_of_other_formulas": [{"formula": "HfRu3Ga2", "space_group": "P-3m1", "share_of_atoms": 0.6, "formation_energy_eV_per_atom": -0.582, "structure_is_from": "Alexandria"}, {"formula": "Hf3Ru4Ga", "space_group": "R-3m", "share_of_atoms": 0.4, "formation_energy_eV_per_atom": -0.774, "structure_is_by_analogy": true}], "energy_above_that_mixture_meV_per_atom": 16}, "notes_on_the_results": {"notes": ["Another structure of this formula, one from the Materials Project in space group Fm-3m, lies 1 meV per atom above the crystal, which counts as a tie, and has nearly the same volume.", "No lower state came from starting with parallel spins."]}, "run_times": {"relaxation_and_ground_state": ["The learned potential PET-MAD, first guess at the structure, which DFT may not use (4 atoms): 10 s on 4 vCPUs (Intel Xeon).", "r²SCAN single point, 4 runs (4 atoms): from 4 s (512 k-points, light settings) to 7 s (512 k-points, spin-polarised, light settings) on 4 vCPUs (Intel Xeon), summing to 23 s.", "r²SCAN relaxation (4 atoms, 576 k-points, 5 steps): 8 s on 4 vCPUs (Intel Xeon).", "r²SCAN relaxation (4 atoms, 3,388 k-points, 5 steps): 12 s on 16 vCPUs (AMD EPYC).", "r²SCAN single point with band energies (4 atoms, 810 k-points, bands at 325 k-points): 8 s on 4 vCPUs (Intel Xeon).", "r²SCAN single point with density of states (4 atoms, 2,250 k-points): 18 s on 4 vCPUs (Intel Xeon).", "r²SCAN+SOC single point with density of states (4 atoms, 2,250 k-points): 14 s on 16 vCPUs (AMD EPYC).", "Together these used 11 vCPU-minutes."]}}